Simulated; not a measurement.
{"step": "BH2I* → BHI* + H*", "face": "Mo(321)", "about": "Part of a network of reactions for the thermal atomic layer deposition of Mo on itself. The slab was cut from the crystal at rev-vdW-DF2's lattice (a = 3.149 Å), and is 8.2 Å thick, with its lowest 45% of atoms held. It has narrow (110) terraces, between close-packed steps. In rev-vdW-DF2's tests of this slab with Cl, CO and an adatom, a finer k-mesh than the energies' moved an energy of adsorption by up to 0.02 eV (0.9%), a wider cell (where the site was the same) by 0.010 eV (0.5%), and more held layers by 0.007 eV (0.4%), where the percentages are of those energies' mean size.", "method": "Plane-wave PAW DFT in our DFT code. rev-vdW-DF2 made the structures and vibrations, from starts that learned potentials proposed, and r²SCAN+rVV10, optB88-vdW and RPBE are single points on those structures. optB88-vdW is close kin to rev-vdW-DF2, so their agreement shows little, and RPBE has no dispersion, so it binds large fragments too weakly. A star marks what is adsorbed. Each fragment is alone in its cell on a clean face, where a film that grows is crowded and rough. Energies are electronic, with no zero-point energy unless they say so. The slab is Mo66, with its lowest 30 atoms held, in a cell of 1.11 nm² by 22.5 Å, with a dipole correction. Its k-mesh is 2×2 shifted for structures and 3×3 for energies, which are extrapolated from a Gaussian smearing of 0.2 eV. Each energy had a search for lower electronic states. rev-vdW-DF2's also tested for a magnet, and the other methods have spin only where it found one. Wavenumbers are with the slab held still, so by the reduced mass the stretch of a bond to one of its atoms is too low, by up to about half where that atom is much the lighter. Reactants and products are each at their lowest found, and apart, from runs that aren't among those timed here. Free molecules and solids were relaxed in rev-vdW-DF2 too, in cells and meshes of their own, and each method has one cutoff for them and the slab. Atoms count as bonded within 1.22 times the sum of their covalent radii plus 0.1 Å, and hollows of different stacking aren't told apart.", "search": "The learned potential PET-MAD began 18 scans and 40 guesses with the bonds half made, and refined the lowest, which it also tried at 24 other places. Another learned potential climbed from 32 copies of the lowest tops. A second search began from a low pose of BH2I* that DFT had relaxed, and DFT also tried pulling that apart. DFT tried 2 of the lowest paths, and a lower one may exist. Moves between sites and conformers are taken to be faster than the step. One calculator jumped between all these structures, which is the likely cause of any warning on its trajectory's energy.", "known_errors": ["Against 15 barriers of small molecules on Ru, Rh, Ir and NiAl, derived from measurements (three are those of functionals that match molecular beams, one of them RPBE), the mean absolute error was 0.41 eV (46% of the mean size) in rev-vdW-DF2, 0.50 (55%) in r²SCAN+rVV10, 0.35 (39%) in optB88-vdW and 0.16 (18%) in RPBE. On average rev-vdW-DF2 put the 7 from the gas 0.56 eV (77%) too low, the 5 splittings on the surface 0.29 eV (31%) too low and the 3 recombinations 0.28 eV (22%) too high. In rev-vdW-DF2, 29 differences between them of over 0.2 eV (0.87 on average) were 58% off, and 86% had the right sign. So rev-vdW-DF2 missed our pass mark (0.2 eV and 25%, with differences under 50% off and 85% right in sign). RPBE met it. Trends between faces are barely tested. No measured case had a halogen, a precursor or a large ligand, or was on Mo or a silicide.", "A random 162 steps were searched again on PET-MAD alone, about three times as hard and from another seed. In rev-vdW-DF2 its top was over 0.1 eV lower (about 14% of a typical barrier) in 24, and that much higher in 11. Only 10 of the lower ones were converged saddles that lead to the products, and those were at most 0.5 eV lower.", "As a test of the program alone, VASP made r²SCAN+rVV10 single points on the same structures for 1099 steps of smaller fragments without spin. Its barriers differed from our DFT code's by a mean 0.004 eV (0.6% of their mean size), and by at most 0.03."], "outcome": "The top is a saddle that was converged on DFT's forces, with a negative curvature along its mode. DFT relaxations from its two sides gave the structures before and after it. Those could stop at 0.05 eV/Å, so either may be a shelf and no true minimum.", "top_above_the_reactants_eV": {"rev-vdW-DF2": 0.65, "r²SCAN+rVV10": 0.66, "optB88-vdW": 0.68, "RPBE": 0.64, "range": "0.04 eV, 6% of their mean size (0.03 eV without RPBE)"}, "top_above_the_free_molecule_eV": {"rev-vdW-DF2": -2.69, "r²SCAN+rVV10": -2.98, "optB88-vdW": -2.5, "RPBE": -1.71, "range": "1.27 eV, 51% of their mean size (0.48 eV without RPBE)", "signs": "agree"}, "reaction_energy_eV": {"rev-vdW-DF2": 0.09, "r²SCAN+rVV10": 0.05, "optB88-vdW": 0.1, "RPBE": 0.05, "range": "0.05 eV, of values near zero (0.05 eV without RPBE)", "signs": "agree"}, "rates": {"about": "By transition-state theory, at kT/h over the highest in free energy of the top and the two sides, with no tunnelling, diffusion or count of equivalent paths. Where two fragments meet, a constant is per site, and is to be multiplied by both coverages. The adsorbate's atoms vibrate harmonically on a rigid slab, with imaginary modes and those under 50 cm⁻¹ raised to that, which understates the entropy of what is loosely bound.", "°C": [200, 300, 400], "forward": {"rev-vdW-DF2_zero_point_change_to_the_top_eV": -0.11, "rev-vdW-DF2_prefactor_over_the_top_at_300_°C_per_s": "8.9e+12", "log10_rate_constant_per_s": {"rev-vdW-DF2": [7.1, 8.2, 8.9], "r²SCAN+rVV10": [7.0, 8.1, 8.9], "optB88-vdW": [6.8, 7.9, 8.7], "RPBE": [7.2, 8.3, 9.0], "range": [0.4, 0.4, 0.3], "range_without_RPBE": [0.3, 0.3, 0.2]}}, "backward": {"rev-vdW-DF2_zero_point_change_to_the_top_eV": -0.05, "rev-vdW-DF2_prefactor_over_the_top_at_300_°C_per_s": "8.6e+12", "log10_rate_constant_per_s": {"rev-vdW-DF2": [7.4, 8.5, 9.2], "r²SCAN+rVV10": [7.0, 8.1, 8.9], "optB88-vdW": [7.2, 8.3, 9.0], "RPBE": [7.1, 8.2, 9.0], "range": [0.4, 0.4, 0.3], "range_without_RPBE": [0.4, 0.4, 0.3]}}, "from_the_gas": {"about": "Of an ideal gas that is trapped at every collision, and then either leaves or takes this step, on 15 sites a nm².", "collisions_per_site_and_s_at_10_Pa": [6800.0, 6200.0, 5700.0], "log10_chance_per_collision": {"rev-vdW-DF2": [0.0, 0.0, 0.0], "r²SCAN+rVV10": [0.0, 0.0, 0.0], "optB88-vdW": [0.0, 0.0, 0.0], "RPBE": [0.0, 0.0, 0.0], "range": [0.0, 0.0, 0.0], "range_without_RPBE": [0.0, 0.0, 0.0]}}}, "in_rev-vdW-DF2": {"apart": {"BH2I*": "B to 3 Mo; H to 1 Mo (×2); I to 2 Mo", "BHI*": "B to 3 Mo; H to 1 Mo; I to 2 Mo", "H*": "H to 2 Mo"}, "along_the_path": {"before": {"eV_against_the_top_on_the_structures_mesh": -0.66, "parting_B1–H3_Å": 1.27, "bonded": "B to 3 Mo; H to 1 Mo (×2); I to 2 Mo"}, "top": {"eV_against_the_top_on_the_structures_mesh": 0.0, "parting_B1–H3_Å": 2.01, "bonded": "B to 3 Mo; H to 1 Mo (×2); I to 2 Mo"}, "after": {"eV_against_the_top_on_the_structures_mesh": -0.61, "parting_B1–H3_Å": 3.24, "bonded": "B to 3 Mo; H to 1 Mo; H to 2 Mo; I to 2 Mo"}}, "at_the_top": {"bonds_to_the_slab_Å": {"B1–Mo(s)": [2.19, 2.23, 2.49], "H2–Mo(s)": [1.95], "H3–Mo(s)": [1.78], "I4–Mo(s)": [2.84, 2.91]}, "own_bonds_Å": {"B1–H2": 1.28, "B1–I4": 2.33}, "bader_charge_e": -0.95, "bader_charges_e": {"B1": 0.17, "H2": -0.54, "H3": -0.3, "I4": -0.27}, "work_function_eV": {"clean": 4.45, "with_it": 4.41}, "d_band_centre_of_the_bonded_atoms_when_clean_eV": -0.19, "largest_move_of_a_slab_atom_Å": 0.09, "wavenumbers_cm-1": "790i 63 79 103 239 346 377 510 543 1166 1627 1907", "structure_Å": "B1 0.00 0.00 0.93; H2 -0.99 0.44 1.62; H3 1.02 -1.64 1.50; I4 1.57 1.55 1.69; Mo(s) 0.01 0.69 -1.47; Mo(s) -2.05 -0.07 0.05; Mo(s) 0.05 -2.01 0.05; Mo(s) 3.02 1.22 -0.72; Mo(s) 1.02 3.15 -0.68"}}, "notes": ["No barrier was sought between the gas and its adsorbed state."], "run_times": ["a search for a fragment's poses with the learned potential PET-MAD (70 atoms): 133 s on 16 vCPUs (Intel Xeon).", "a search for a step's saddles with the learned potential PET-MAD, 2 runs (70 atoms): 685 to 1,608 s each on 16 vCPUs (AMD EPYC, Intel Xeon).", "rev-vdW-DF2 search for a saddle and its ends in our DFT code, with the learned potential PET-MAD choosing the steps, 2 runs (70 atoms): 682 to 1,098 s each on 16 vCPUs (AMD EPYC, Intel Xeon).", "rev-vdW-DF2 relaxation of a slab in our DFT code (66 atoms): 29 s on 16 vCPUs (AMD EPYC).", "rev-vdW-DF2 single point on a slab in our DFT code, with a search for lower electronic states, 3 runs (66 to 70 atoms): 15 to 367 s each on 16 vCPUs (AMD EPYC).", "r²SCAN+rVV10 single point on a slab in our DFT code, with a search for lower electronic states, 2 runs (66 to 70 atoms): 109 to 165 s each on 16 vCPUs (AMD EPYC).", "optB88-vdW single point on a slab in our DFT code, with a search for lower electronic states, 2 runs (66 to 70 atoms): 31 to 51 s each on 16 vCPUs (AMD EPYC).", "RPBE single point on a slab in our DFT code, with a search for lower electronic states, 2 runs (66 to 70 atoms): 29 to 81 s each on 16 vCPUs (AMD EPYC).", "searches for saddles and their ends with a learned potential, and not DFT (70 atoms): 24 s on one shared H100.", "rev-vdW-DF2 force constants of an adsorbate by finite differences in our DFT code (70 atoms): 261 s on 16 vCPUs (AMD EPYC)."]}